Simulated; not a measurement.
{"formula": "CaSiSe3", "space_group": "P2_1/c", "property": "orbital make-up of the electronic states", "method": {"name": "r²SCAN+rVV10, with Löwdin's projections of the states", "program": "our DFT code", "known_error": "In our tests on 61 crystals, our DFT code and VASP agreed within 0.05 eV on a centre and 1 point on a share nine times in ten, but another choice of orbitals often changes a share by 10 to 60% of itself, and typically moves a centre by 0.1 eV, or by 0.3 for an early metal's d and 0.7 for a metal's p."}, "notes": ["Our DFT code projects the states on free atoms' orbitals, made orthogonal by Löwdin's method, and our own script averages over energy, so counts and shares are approximate.", "A shell's centre is the mean energy of the middle 80% of its filled states, over all its element's atoms, and its marks are the means around their 10% and 90% points. Its count includes its share of the bonds, so a formally empty shell has one too.", "Energies are from the valence-band top, and states are counted down to −17 eV. A shell may have gaps between its marks, so its centre is a mean and needn't be a level. Weight in a distant band can pull a mark far out, and the centre too.", "The shares of the highest filled and the lowest empty state are means over any states that are degenerate with them. Those within 0.3 eV can differ, since a flatter band nearby can outweigh that state.", "The rest of the states lies in shells that aren't named, such as most elements' outer s, or in no orbital, as between the atoms. At the lowest empty state it is so large that the named shells are a poor description. Most metals' empty p shells aren't projected on, so their neighbours' counts and shares take in part of that weight.", "The empty d shell of Ca is projected on for the shares, and not for the counts.", "The d shell of Ca is wide enough to take in part of the neighbours' states, so its weight in the filled states can be too high.", "These states are calculated without spin–orbit coupling, which would split Se 4p.", "The remaining notes are on the crystal's structure and ground state.", "The gap in r²SCAN+rVV10 is typically 20 to 30% too narrow, by our tests."], "values": {"filled_shells": {"Si 3p": {"electrons_per_atom": 2.3, "centre_eV": null, "lower_mark_eV": null, "upper_mark_eV": -2.6}, "Se 4p": {"electrons_per_atom": 4.8, "centre_eV": -2.22, "lower_mark_eV": -5.2, "upper_mark_eV": -0.6}}, "shares_within_0.3_eV_of_the_valence_band_top_percent": {"Se 4p": 91, "Ca 3d": 5, "Si 3p": 1, "the rest": 3}, "shares_within_0.3_eV_of_the_conduction_band_bottom_percent": {"Se 4p": 36, "Ca 3d": 15, "Si 3p": 13, "the rest": 37}, "shares_of_the_highest_filled_state_percent": {"Se 4p": 90, "Ca 3d": 7, "Si 3p": 1, "the rest": 3}, "shares_of_the_lowest_empty_state_percent": {"Se 4p": 37, "Ca 3d": 13, "Si 3p": 9, "the rest": 41}}, "structure": {"cell": {"a": 7.301, "b": 7.185, "c": 11.689, "beta": 113.87}, "sites": [["Ca", "4e", 0.2418, 0.1366, 0.2336], ["Si", "4e", 0.3578, 0.606, 0.3768], ["Se", "4e", 0.1436, 0.6694, 0.8675], ["Se", "4e", 0.3056, 0.1565, 0.9807], ["Se", "4e", 0.3501, 0.5193, 0.1924]], "relaxed_in": "r²SCAN+rVV10", "starting_structure": "a calculated one from the Alexandria database"}, "ground_state": {"method": "r²SCAN+rVV10", "program": "our DFT code", "energy_above_hull_meV_per_atom": 76, "magnetic_order": "none"}, "notes_on_the_results": {"notes": ["Part of Si 3p lies far down, among the s bands, which pull its lower mark down to −12.9 eV, and can pull its centre too, which comes out at −5.95 eV, so neither is given as a value."]}, "run_times": {"this_property": ["Our DFT code, r²SCAN+rVV10 single point with density of states, 2 runs (20 atoms, 48 k-points, 384-point k-mesh for the density of states): 80 to 84 s each on 16 vCPUs (AMD EPYC).", "Of these, the runs added for the analysis of the shells (methods run: r²SCAN+rVV10) used 22 vCPU-minutes.", "Of these, the runs added for the analysis of the band edges (methods run: r²SCAN+rVV10) used 21 vCPU-minutes.", "A calculation may also rest on runs that weren't added for it."]}}